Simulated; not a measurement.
{"formula": "C16H14Cl3N3O", "space_group": "P-1", "property": "orbital make-up of the electronic states", "method": {"name": "r²SCAN+rVV10, with Löwdin's projections of the states", "program": "our DFT code", "known_error": "In our tests on 61 crystals, our DFT code and VASP agreed within 0.05 eV on a centre and 1 point on a share nine times in ten, but another choice of orbitals often changes a share by 10 to 60% of itself, and typically moves a centre by 0.1 eV, or by 0.3 for an early metal's d and 0.7 for a metal's p."}, "notes": ["Our DFT code projects the states on free atoms' orbitals, made orthogonal by Löwdin's method, and our own script averages over energy, so counts and shares are approximate.", "A shell's centre is the mean energy of the middle 80% of its filled states, over all its element's atoms, and its marks are the means around their 10% and 90% points. Its count includes its share of the bonds, so a formally empty shell has one too.", "Energies are from the valence-band top, and states are counted down to −12 eV. A shell may have gaps between its marks, so its centre is a mean and needn't be a level. Weight in a distant band can pull a mark far out, and the centre too.", "The shares of the highest filled and the lowest empty state are means over any states that are degenerate with them. Those within 0.3 eV can differ, since a flatter band nearby can outweigh that state.", "The rest of the states lies in shells that aren't named, such as most elements' outer s, or in no orbital, as between the atoms.", "The remaining notes are on the crystal's structure and ground state.", "In a crystal of molecules, the gap in r²SCAN+rVV10 was typically 35 to 45% narrower than by G₀W₀ in our tests."], "caution": "Some of these results are doubtful; see the notes after them.", "values": {"filled_shells": {"C 2p": {"electrons_per_atom": 2.7, "centre_eV": -5.3, "lower_mark_eV": -9.6, "upper_mark_eV": -1.4}, "H 1s": {"electrons_per_atom": 0.6, "centre_eV": -6.5, "lower_mark_eV": -10.1, "upper_mark_eV": -3.5}, "O 2p": {"electrons_per_atom": 5.0, "centre_eV": -4.36, "lower_mark_eV": -7.9, "upper_mark_eV": -2.0}, "N 2p": {"electrons_per_atom": 3.3, "centre_eV": -5.69, "lower_mark_eV": -10.3, "upper_mark_eV": -1.0}, "Cl 3p": {"electrons_per_atom": 5.3, "centre_eV": -2.65, "lower_mark_eV": -6.2, "upper_mark_eV": -1.0}}, "shares_within_0.3_eV_of_the_valence_band_top_percent": {"C 2p": 56, "N 2p": 36, "Cl 3p": 7, "the rest": 1}, "shares_within_0.3_eV_of_the_conduction_band_bottom_percent": {"C 2p": 78, "N 2p": 17, "Cl 3p": 2, "the rest": 3}, "shares_of_the_highest_filled_state_percent": {"C 2p": 58, "N 2p": 32, "Cl 3p": 9, "the rest": 1}, "shares_of_the_lowest_empty_state_percent": {"C 2p": 79, "N 2p": 16, "Cl 3p": 2, "the rest": 3}}, "structure": {"cell": {"a": 7.569, "b": 9.478, "c": 10.832, "alpha": 89.54, "beta": 87.98, "gamma": 90.09}, "sites": [["C", "2i", 0.0316, 0.2609, 0.0746], ["C", "2i", 0.0177, 0.5547, 0.2989], ["C", "2i", 0.0407, 0.7967, 0.5408], ["C", "2i", 0.0337, 0.3164, 0.3942], ["C", "2i", 0.0548, 0.0957, 0.7838], ["C", "2i", 0.0407, 0.0186, 0.1563], ["C", "2i", 0.0649, 0.5639, 0.6368], ["C", "2i", 0.0512, 0.8537, 0.8639], ["C", "2i", 0.2045, 0.2491, 0.0333], ["C", "2i", 0.2177, 0.7896, 0.5045], ["C", "2i", 0.2313, 0.0745, 0.7442], ["C", "2i", 0.2189, 0.0107, 0.1136], ["C", "2i", 0.2441, 0.5622, 0.5984], ["C", "2i", 0.2983, 0.1237, 0.0532], ["C", "2i", 0.3099, 0.9468, 0.766], ["C", "2i", 0.3205, 0.6725, 0.5314], ["H", "2i", 0.0401, 0.1137, 0.4823], ["H", "2i", 0.044, 0.6435, 0.9392], ["H", "2i", 0.1537, 0.7604, 0.2046], ["H", "2i", 0.1543, 0.5446, 0.2648], ["H", "2i", 0.2689, 0.3358, 0.9837], ["H", "2i", 0.3071, 0.1594, 0.7014], ["H", "2i", 0.288, 0.7457, 0.8416], ["H", "2i", 0.2944, 0.9149, 0.1279], ["H", "2i", 0.3223, 0.4712, 0.6232], ["H", "2i", 0.3903, 0.6112, 0.9845], ["H", "2i", 0.4344, 0.1172, 0.019], ["H", "2i", 0.4464, 0.9263, 0.7387], ["H", "2i", 0.4577, 0.6692, 0.5002], ["H", "2i", 0.4352, 0.52, 0.8663], ["O", "2i", 0.3593, 0.5957, 0.8986], ["N", "2i", 0.0238, 0.7782, 0.2318], ["N", "2i", 0.0679, 0.3287, 0.7123], ["N", "2i", 0.224, 0.841, 0.8239], ["Cl", "2i", 0.2574, 0.3068, 0.3547], ["Cl", "2i", 0.3116, 0.9314, 0.4248], ["Cl", "2i", 0.4242, 0.6715, 0.1728]], "relaxed_in": "r²SCAN+rVV10", "starting_structure": "a measured one from the Crystallography Open Database"}, "ground_state": {"method": "r²SCAN+rVV10", "program": "our DFT code", "energy_above_hull_meV_per_atom": 288, "magnetic_order": "none"}, "notes_on_the_results": {"notes": ["What a shell has below the lowest energy that is counted, as in the 2s bands of N, O and F, is left out, so its count can be short. That limit may run through a band here, so the marks and centres of H 1s and N 2p may depend on it."]}, "run_times": {"this_property": ["Our DFT code, r²SCAN+rVV10 single point with density of states (74 atoms, 36 k-points, 240-point k-mesh for the density of states): 6.1 min on 16 vCPUs (Intel Xeon)."]}}